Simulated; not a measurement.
{"formula": "NbVIr6", "space_group": "P-6m2", "property": "orbital make-up of the electronic states", "method": {"name": "r²SCAN, with Löwdin's projections of the states", "program": "our DFT code", "known_error": "In our tests on 61 crystals, our DFT code and VASP agreed within 0.05 eV on a centre and 1 point on a share nine times in ten, but another choice of orbitals often changes a share by 10 to 60% of itself, and typically moves a centre by 0.1 eV, or by 0.3 for an early metal's d and 0.7 for a metal's p."}, "notes": ["Our DFT code projects the states on free atoms' orbitals, made orthogonal by Löwdin's method, and our own script averages over energy, so counts and shares are approximate.", "A shell's centre is the mean energy of the middle 80% of its filled states, over all its element's atoms, and its marks are the means around their 10% and 90% points. Its count includes its share of the bonds, so a formally empty shell has one too.", "Energies are from the Fermi level, and states are counted down to −12 eV, or −17 for Nb 4d and V 3d. A shell may have gaps between its marks, so its centre is a mean and needn't be a level. Weight in a distant band can pull a mark far out, and the centre too.", "Densities of states are of both spins, and are converged to about 5%, except beside narrow peaks and in dips. Those at the Fermi level are averaged over about 0.1 eV, so beside a steep edge they take in its tail.", "The rest of the states lies in shells that aren't named, such as most elements' outer s, or in no orbital, as between the atoms. Most metals' empty p shells aren't projected on, so their neighbours' counts and shares take in part of that weight.", "These states are calculated without spin–orbit coupling, which would split Ir 5d."], "values": {"filled_shells": {"Nb 4d": {"electrons_per_atom": 4.2, "centre_eV": -3.61, "lower_mark_eV": -6.7, "upper_mark_eV": -1.0}, "V 3d": {"electrons_per_atom": 3.8, "centre_eV": -2.4, "lower_mark_eV": -5.7, "upper_mark_eV": -0.7}, "Ir 5d": {"electrons_per_atom": 7.8, "centre_eV": -3.74, "lower_mark_eV": -6.4, "upper_mark_eV": -1.1}}, "states_at_the_fermi_level_per_eV_per_atom": 0.36, "mean_states_per_eV_per_atom_in_ranges_from_the_fermi_level": {"−1.5 to 0 eV": 0.85, "−0.3 to 0 eV": 0.37, "0 to 0.3 eV": 0.39, "0 to 1.5 eV": 0.83}, "shares_at_the_fermi_level_percent": {"Ir 5d": 72, "V 3d": 11, "Nb 4d": 5, "the rest": 12}, "states_at_the_fermi_level_per_eV_per_atom_of_its_element": {"Nb 4d": 0.13, "V 3d": 0.33, "Ir 5d": 0.35}}, "structure": {"cell": {"a": 5.49, "c": 4.391}, "sites": [["Nb", "1a", 0, 0, 0], ["V", "1d", "1/3", "2/3", 0.5], ["Ir", "3j", 0.4988, 0.5012, 0], ["Ir", "3k", 0.8303, 0.1697, 0.5]], "relaxed_in": "r²SCAN", "starting_structure": "a calculated one from the Open Quantum Materials Database"}, "ground_state": {"method": "r²SCAN", "program": "our DFT code", "energy_above_hull_meV_per_atom": 24, "magnetic_order": "none"}, "notes_on_the_results": {"notes": ["Within 1.5 eV of the Fermi level the density of states, per eV and atom and averaged over about 0.1 eV, is highest (1.37) at +1.25 eV. Within 1.5 eV of the Fermi level it is lowest (0.36) at the Fermi level."]}, "run_times": {"this_property": ["Our DFT code, r²SCAN single point with density of states (8 atoms, 8×8×8 k-mesh, 2,940-point k-mesh for the density of states): 79 s on 4 vCPUs (AMD EPYC)."]}}